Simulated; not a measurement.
{"formula": "Mg2CoIr5B2", "space_group": "P4/mbm", "property": "magnetic ground state among collinear orders", "method": {"name": "r²SCAN", "program": "dft", "known_error": "On metals of V to Ni other than oxides and halides in our tests, it told rightly whether a magnet has a net moment or is an antiferromagnet in 82 of 96, made strong magnets' net moments 14% too large on average, and gave moments to 13 of 22 that have no magnetic order. Its competing phases and elements may have used one too. Put on one zero, their energies agreed within 0.13 meV per atom in nine of ten, but about one magnetic run in fifty ended in another state."}, "notes": ["The moments are spins alone, and a site's is that within a sphere whose radius is about 0.4 of its atom's shortest bond.", "The values with spin–orbit coupling rest on a further run, with no atom moved and the spins started along c. All the others leave it out.", "r²SCAN can give a metal moments that are too large, or that the real one lacks, and can choose the wrong order."], "caution": "Some of these results are doubtful; see the notes after them.", "values": {"magnetic_order": "antiferromagnetic", "kind_of_order_is_decided_in_this_method": true, "net_moment_μB_per_formula_unit": 0.0, "site_moments_μB": {"Co": [2.3, -2.3]}, "with_spin_orbit": {"sizes_of_spin_moments_μB": {"Co": 2.27}}, "without_it_on_the_same_k_points": {"sizes_of_spin_moments_μB": {"Co": 2.28}}, "list_of_orders": [{"order": "the ground state's order (spins opposed in all of the Co–Co pairs at 2.91 Å and none at 6.62 Å)", "energy_meV_per_magnetic_atom": -26}, {"order": "spins opposed in all of the Co–Co pairs at 2.91 Å and half at 6.62 Å", "energy_meV_per_magnetic_atom": -14.5}, {"order": "spins opposed in half of the Co–Co pairs at 2.91 Å and none at 6.62 Å", "energy_meV_per_magnetic_atom": -8.9}, {"order": "parallel spins", "energy_meV_per_magnetic_atom": 0}]}, "structure": {"cell": {"a": 9.376, "c": 2.908}, "sites": [["Mg", "4g", 0.1764, 0.6764, 0], ["Co", "2a", 0, 0, 0], ["Ir", "2c", 0, 0.5, 0.5], ["Ir", "8j", 0.0713, 0.2144, 0.5], ["B", "4g", 0.3735, 0.8735, 0]], "relaxed_in": "r²SCAN", "starting_structure": "a calculated one from the Materials Project"}, "ground_state": {"method": "r²SCAN", "program": "dft", "energy_above_hull_meV_per_atom": 0}, "notes_on_the_results": {"notes": ["By their coarse meshes of k-points, the list's energies can be several meV off.", "Spins are opposed in all of the Co–Co pairs at 2.91 Å. The spins form alternating (001) layers, 2.9 Å apart.", "This is the lowest state found from nine collinear starts. The list's distances and energies, per Co, are from rougher runs with fewer k-points, on the structure relaxed from parallel spins. With the two compared states relaxed and with the full k-points, this state lies 22 meV per Co below parallel spins. The list leaves out further states, from +13.3 up."]}}